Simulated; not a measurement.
{"series": "dissociative adsorption, as the crystal changes (reaction: Si₂H₆(g) → SiH₃* + SiH₃*; face: (001)-2×1; cover of the other sites: H; strain: that of growth on Si; at the two atoms of one dimer (bare Si and bare Si))", "what_changes": "the crystal", "about": "These values are gathered from the members' own records, and the series may have further members that aren't given here. A pair of members is compared in the methods that have both. The methods disagree on it if two put it in opposite orders, each by more than any stated margin, and it's otherwise too close to tell if one is within that margin. Signs are counted likewise. A percentage is null where the mean size is within the margin. Agreement between methods doesn't show that they're right.", "quantities": [{"quantity": "the barrier from the lowest earlier minimum on the surface to the saddle, in eV", "methods_and_checks": [{"for": ["Si", "Si₀.₂₅Ge₀.₇₅", "Si₀.₇₅Ge₀.₂₅"], "about": "Plane-wave PAW DFT on slabs in the DFT code, with no zero-point terms. A learned potential proposed the structures, r²SCAN+rVV10 converged them, and any other method is a single point on those. This sort of step missed our check against measurements. Against 3 measured activation energies of hydrides' and HCl's sticking on Si(001) and Ge(001), with zero-point terms added and the lowest of our mechanisms for each, r²SCAN+rVV10 was off by 0.33 eV on average (98% of their mean size), and too low in each. On the same structures the error was 0.26 eV (77%) in HSE06-D3(BJ), 0.21 eV (62%) in rev-vdW-DF2, 0.19 eV (57%) in RPBE. An apparent activation energy of sticking is only a rough measure of the saddle's energy from the gas. RPBE has no dispersion term, so can put a state that dispersion binds, as it does a large adsorbed molecule, far too high. The methods' agreement is therefore also counted without it. A value “on a cluster” is a hybrid's on the slab, corrected to the named method on a cluster that is cut from it, and so isn't independent of that hybrid's."}, {"for": ["Si₀.₅Ge₀.₅"], "about": "Plane-wave PAW DFT on slabs in the DFT code, with no zero-point terms. A learned potential proposed the structures, r²SCAN+rVV10 converged them, and any other method is a single point on those. This sort of step missed our check against measurements. Against 3 measured activation energies of hydrides' and HCl's sticking on Si(001) and Ge(001), with zero-point terms added and the lowest of our mechanisms for each, r²SCAN+rVV10 was off by 0.33 eV on average (98% of their mean size), and too low in each. On the same structures the error was 0.26 eV (77%) in HSE06-D3(BJ), 0.21 eV (62%) in rev-vdW-DF2, 0.19 eV (57%) in RPBE. An apparent activation energy of sticking is only a rough measure of the saddle's energy from the gas. RPBE has no dispersion term, so can put a state that dispersion binds, as it does a large adsorbed molecule, far too high. The methods' agreement is therefore also counted without it."}], "members": [{"member": "Si", "r²SCAN+rVV10": 0.53, "CCSD(T) on a cluster": 0.74, "HSE06-D3(BJ)": 0.59, "rev-vdW-DF2": 0.53, "RPBE": 0.53, "ωB97M-V on a cluster": 0.77}, {"member": "Si₀.₂₅Ge₀.₇₅", "r²SCAN+rVV10": 0.43, "HSE06-D3(BJ)": 0.37, "rev-vdW-DF2": 0.44, "RPBE": 0.55, "ωB97M-V on a cluster": 0.44}, {"member": "Si₀.₅Ge₀.₅", "note": "Its own record lists a doubt.", "r²SCAN+rVV10": 0.59, "HSE06-D3(BJ)": 0.63, "rev-vdW-DF2": 0.62, "RPBE": 0.65, "ωB97M-V": 0.75}, {"member": "Si₀.₇₅Ge₀.₂₅", "r²SCAN+rVV10": 0.55, "CCSD(T) on a cluster": 0.74, "HSE06-D3(BJ)": 0.61, "rev-vdW-DF2": 0.55, "RPBE": 0.55, "ωB97M-V": 0.77}], "agreement": {"margin": 0.03, "all methods but CCSD(T) on a cluster and RPBE and ωB97M-V on a cluster": {"on_each_member's_sign": {"agree": 4, "disagree": 0}, "on_each_pair's_order": {"agree": 4, "disagree": 0, "too_close_to_tell": 2}}, "all methods": {"on_each_member's_sign": {"agree": 4, "disagree": 0}, "on_each_pair's_order": {"agree": 2, "disagree": 0, "too_close_to_tell": 4}}, "HSE06-D3(BJ) against r²SCAN+rVV10": {"on_each_member's_sign": {"agree": 4, "disagree": 0}, "on_each_pair's_order": {"agree": 4, "disagree": 0, "too_close_to_tell": 2}, "mean_difference": 0.025, "mean_absolute_difference_as_percent_of_the_mean_size": 10.5, "mean_absolute_difference_in_changes_between_members_as_percent_of_their_mean_size": 76.0}, "rev-vdW-DF2 against r²SCAN+rVV10": {"on_each_member's_sign": {"agree": 4, "disagree": 0}, "on_each_pair's_order": {"agree": 5, "disagree": 0, "too_close_to_tell": 1}, "mean_difference": 0.01, "mean_absolute_difference_as_percent_of_the_mean_size": 1.9, "mean_absolute_difference_in_changes_between_members_as_percent_of_their_mean_size": 20.0}, "ωB97M-V against r²SCAN+rVV10": {"on_each_member's_sign": {"agree": 2, "disagree": 0}, "on_each_pair's_order": {"agree": 0, "disagree": 0, "too_close_to_tell": 1}, "mean_difference": 0.19, "mean_absolute_difference_as_percent_of_the_mean_size": 33.3, "mean_absolute_difference_in_changes_between_members_as_percent_of_their_mean_size": 150.0}, "RPBE against r²SCAN+rVV10": {"on_each_member's_sign": {"agree": 4, "disagree": 0}, "on_each_pair's_order": {"agree": 3, "disagree": 0, "too_close_to_tell": 3}, "mean_difference": 0.045, "mean_absolute_difference_as_percent_of_the_mean_size": 8.6, "mean_absolute_difference_in_changes_between_members_as_percent_of_their_mean_size": 84.0}, "CCSD(T) on a cluster against r²SCAN+rVV10": {"on_each_member's_sign": {"agree": 2, "disagree": 0}, "on_each_pair's_order": {"agree": 0, "disagree": 0, "too_close_to_tell": 1}, "mean_difference": 0.2, "mean_absolute_difference_as_percent_of_the_mean_size": 37.0, "mean_absolute_difference_in_changes_between_members_as_percent_of_their_mean_size": null}, "ωB97M-V on a cluster against r²SCAN+rVV10": {"on_each_member's_sign": {"agree": 2, "disagree": 0}, "on_each_pair's_order": {"agree": 1, "disagree": 0}, "mean_difference": 0.125, "mean_absolute_difference_as_percent_of_the_mean_size": 26.0, "mean_absolute_difference_in_changes_between_members_as_percent_of_their_mean_size": 230.0}}}, {"quantity": "the largest rise on the whole way from the reactants to the products, any desorption included, in eV", "methods_and_checks": [{"for": ["Si", "Si₀.₂₅Ge₀.₇₅", "Si₀.₇₅Ge₀.₂₅"], "about": "Plane-wave PAW DFT on slabs in the DFT code, with no zero-point terms. A learned potential proposed the structures, r²SCAN+rVV10 converged them, and any other method is a single point on those. This sort of step missed our check against measurements. Against 3 measured activation energies of hydrides' and HCl's sticking on Si(001) and Ge(001), with zero-point terms added and the lowest of our mechanisms for each, r²SCAN+rVV10 was off by 0.33 eV on average (98% of their mean size), and too low in each. On the same structures the error was 0.26 eV (77%) in HSE06-D3(BJ), 0.21 eV (62%) in rev-vdW-DF2, 0.19 eV (57%) in RPBE. An apparent activation energy of sticking is only a rough measure of the saddle's energy from the gas. RPBE has no dispersion term, so can put a state that dispersion binds, as it does a large adsorbed molecule, far too high. The methods' agreement is therefore also counted without it. A value “on a cluster” is a hybrid's on the slab, corrected to the named method on a cluster that is cut from it, and so isn't independent of that hybrid's."}, {"for": ["Si₀.₅Ge₀.₅"], "about": "Plane-wave PAW DFT on slabs in the DFT code, with no zero-point terms. A learned potential proposed the structures, r²SCAN+rVV10 converged them, and any other method is a single point on those. This sort of step missed our check against measurements. Against 3 measured activation energies of hydrides' and HCl's sticking on Si(001) and Ge(001), with zero-point terms added and the lowest of our mechanisms for each, r²SCAN+rVV10 was off by 0.33 eV on average (98% of their mean size), and too low in each. On the same structures the error was 0.26 eV (77%) in HSE06-D3(BJ), 0.21 eV (62%) in rev-vdW-DF2, 0.19 eV (57%) in RPBE. An apparent activation energy of sticking is only a rough measure of the saddle's energy from the gas. RPBE has no dispersion term, so can put a state that dispersion binds, as it does a large adsorbed molecule, far too high. The methods' agreement is therefore also counted without it."}], "members": [{"member": "Si", "r²SCAN+rVV10": 0.53, "CCSD(T) on a cluster": 0.74, "HSE06-D3(BJ)": 0.59, "rev-vdW-DF2": 0.53, "RPBE": 0.67, "ωB97M-V on a cluster": 0.77}, {"member": "Si₀.₂₅Ge₀.₇₅", "r²SCAN+rVV10": 0.43, "HSE06-D3(BJ)": 0.37, "rev-vdW-DF2": 0.44, "RPBE": 0.84, "ωB97M-V on a cluster": 0.44}, {"member": "Si₀.₅Ge₀.₅", "note": "Its own record lists a doubt.", "r²SCAN+rVV10": 0.59, "HSE06-D3(BJ)": 0.63, "rev-vdW-DF2": 0.62, "RPBE": 0.81, "ωB97M-V": 0.75}, {"member": "Si₀.₇₅Ge₀.₂₅", "r²SCAN+rVV10": 0.55, "CCSD(T) on a cluster": 0.74, "HSE06-D3(BJ)": 0.61, "rev-vdW-DF2": 0.55, "RPBE": 0.71, "ωB97M-V": 0.77}], "agreement": {"margin": 0.03, "all methods but CCSD(T) on a cluster and RPBE and ωB97M-V on a cluster": {"on_each_member's_sign": {"agree": 4, "disagree": 0}, "on_each_pair's_order": {"agree": 4, "disagree": 0, "too_close_to_tell": 2}}, "all methods": {"on_each_member's_sign": {"agree": 4, "disagree": 0}, "on_each_pair's_order": {"agree": 1, "disagree": 2, "too_close_to_tell": 3}}, "HSE06-D3(BJ) against r²SCAN+rVV10": {"on_each_member's_sign": {"agree": 4, "disagree": 0}, "on_each_pair's_order": {"agree": 4, "disagree": 0, "too_close_to_tell": 2}, "mean_difference": 0.025, "mean_absolute_difference_as_percent_of_the_mean_size": 10.5, "mean_absolute_difference_in_changes_between_members_as_percent_of_their_mean_size": 76.0}, "rev-vdW-DF2 against r²SCAN+rVV10": {"on_each_member's_sign": {"agree": 4, "disagree": 0}, "on_each_pair's_order": {"agree": 5, "disagree": 0, "too_close_to_tell": 1}, "mean_difference": 0.01, "mean_absolute_difference_as_percent_of_the_mean_size": 1.9, "mean_absolute_difference_in_changes_between_members_as_percent_of_their_mean_size": 20.0}, "ωB97M-V against r²SCAN+rVV10": {"on_each_member's_sign": {"agree": 2, "disagree": 0}, "on_each_pair's_order": {"agree": 0, "disagree": 0, "too_close_to_tell": 1}, "mean_difference": 0.19, "mean_absolute_difference_as_percent_of_the_mean_size": 33.3, "mean_absolute_difference_in_changes_between_members_as_percent_of_their_mean_size": 150.0}, "RPBE against r²SCAN+rVV10": {"on_each_member's_sign": {"agree": 4, "disagree": 0}, "on_each_pair's_order": {"agree": 2, "disagree": 2, "too_close_to_tell": 2}, "mean_difference": 0.232, "mean_absolute_difference_as_percent_of_the_mean_size": 44.3, "mean_absolute_difference_in_changes_between_members_as_percent_of_their_mean_size": 174.0}, "CCSD(T) on a cluster against r²SCAN+rVV10": {"on_each_member's_sign": {"agree": 2, "disagree": 0}, "on_each_pair's_order": {"agree": 0, "disagree": 0, "too_close_to_tell": 1}, "mean_difference": 0.2, "mean_absolute_difference_as_percent_of_the_mean_size": 37.0, "mean_absolute_difference_in_changes_between_members_as_percent_of_their_mean_size": null}, "ωB97M-V on a cluster against r²SCAN+rVV10": {"on_each_member's_sign": {"agree": 2, "disagree": 0}, "on_each_pair's_order": {"agree": 1, "disagree": 0}, "mean_difference": 0.125, "mean_absolute_difference_as_percent_of_the_mean_size": 26.0, "mean_absolute_difference_in_changes_between_members_as_percent_of_their_mean_size": 230.0}}}, {"quantity": "the saddle's energy from the gas, in eV", "methods_and_checks": [{"for": ["Si", "Si₀.₂₅Ge₀.₇₅", "Si₀.₇₅Ge₀.₂₅"], "about": "Plane-wave PAW DFT on slabs in the DFT code, with no zero-point terms. A learned potential proposed the structures, r²SCAN+rVV10 converged them, and any other method is a single point on those. This sort of step missed our check against measurements. Against 3 measured activation energies of hydrides' and HCl's sticking on Si(001) and Ge(001), with zero-point terms added and the lowest of our mechanisms for each, r²SCAN+rVV10 was off by 0.33 eV on average (98% of their mean size), and too low in each. On the same structures the error was 0.26 eV (77%) in HSE06-D3(BJ), 0.21 eV (62%) in rev-vdW-DF2, 0.19 eV (57%) in RPBE. An apparent activation energy of sticking is only a rough measure of the saddle's energy from the gas. RPBE has no dispersion term, so can put a state that dispersion binds, as it does a large adsorbed molecule, far too high. The methods' agreement is therefore also counted without it. A value “on a cluster” is a hybrid's on the slab, corrected to the named method on a cluster that is cut from it, and so isn't independent of that hybrid's."}, {"for": ["Si₀.₅Ge₀.₅"], "about": "Plane-wave PAW DFT on slabs in the DFT code, with no zero-point terms. A learned potential proposed the structures, r²SCAN+rVV10 converged them, and any other method is a single point on those. This sort of step missed our check against measurements. Against 3 measured activation energies of hydrides' and HCl's sticking on Si(001) and Ge(001), with zero-point terms added and the lowest of our mechanisms for each, r²SCAN+rVV10 was off by 0.33 eV on average (98% of their mean size), and too low in each. On the same structures the error was 0.26 eV (77%) in HSE06-D3(BJ), 0.21 eV (62%) in rev-vdW-DF2, 0.19 eV (57%) in RPBE. An apparent activation energy of sticking is only a rough measure of the saddle's energy from the gas. RPBE has no dispersion term, so can put a state that dispersion binds, as it does a large adsorbed molecule, far too high. The methods' agreement is therefore also counted without it."}], "members": [{"member": "Si", "r²SCAN+rVV10": 0.07, "CCSD(T) on a cluster": 0.29, "HSE06-D3(BJ)": -0.05, "rev-vdW-DF2": 0.1, "RPBE": 0.67, "ωB97M-V on a cluster": 0.21}, {"member": "Si₀.₂₅Ge₀.₇₅", "r²SCAN+rVV10": -0.04, "HSE06-D3(BJ)": -0.3, "rev-vdW-DF2": 0.0, "RPBE": 0.84, "ωB97M-V on a cluster": -0.17}, {"member": "Si₀.₅Ge₀.₅", "note": "Its own record lists a doubt.", "r²SCAN+rVV10": 0.14, "HSE06-D3(BJ)": -0.01, "rev-vdW-DF2": 0.22, "RPBE": 0.81, "ωB97M-V": 0.18}, {"member": "Si₀.₇₅Ge₀.₂₅", "r²SCAN+rVV10": 0.09, "CCSD(T) on a cluster": 0.28, "HSE06-D3(BJ)": -0.03, "rev-vdW-DF2": 0.14, "RPBE": 0.71, "ωB97M-V": 0.19}], "agreement": {"margin": 0.03, "all methods but CCSD(T) on a cluster and RPBE and ωB97M-V on a cluster": {"on_each_member's_sign": {"agree": 0, "disagree": 1, "too_close_to_tell": 3}, "on_each_pair's_order": {"agree": 4, "disagree": 0, "too_close_to_tell": 2}}, "all methods": {"on_each_member's_sign": {"agree": 0, "disagree": 2, "too_close_to_tell": 2}, "on_each_pair's_order": {"agree": 1, "disagree": 2, "too_close_to_tell": 3}}, "HSE06-D3(BJ) against r²SCAN+rVV10": {"on_each_member's_sign": {"agree": 1, "disagree": 1, "too_close_to_tell": 2}, "on_each_pair's_order": {"agree": 4, "disagree": 0, "too_close_to_tell": 2}, "mean_difference": -0.163, "mean_absolute_difference_as_percent_of_the_mean_size": 191.2, "mean_absolute_difference_in_changes_between_members_as_percent_of_their_mean_size": 80.4}, "rev-vdW-DF2 against r²SCAN+rVV10": {"on_each_member's_sign": {"agree": 3, "disagree": 0, "too_close_to_tell": 1}, "on_each_pair's_order": {"agree": 5, "disagree": 0, "too_close_to_tell": 1}, "mean_difference": 0.05, "mean_absolute_difference_as_percent_of_the_mean_size": 58.8, "mean_absolute_difference_in_changes_between_members_as_percent_of_their_mean_size": 28.6}, "ωB97M-V against r²SCAN+rVV10": {"on_each_member's_sign": {"agree": 2, "disagree": 0}, "on_each_pair's_order": {"agree": 0, "disagree": 0, "too_close_to_tell": 1}, "mean_difference": 0.07, "mean_absolute_difference_as_percent_of_the_mean_size": 60.9, "mean_absolute_difference_in_changes_between_members_as_percent_of_their_mean_size": 120.0}, "RPBE against r²SCAN+rVV10": {"on_each_member's_sign": {"agree": 3, "disagree": 1}, "on_each_pair's_order": {"agree": 2, "disagree": 2, "too_close_to_tell": 2}, "mean_difference": 0.693, "mean_absolute_difference_as_percent_of_the_mean_size": 814.7, "mean_absolute_difference_in_changes_between_members_as_percent_of_their_mean_size": 158.9}, "CCSD(T) on a cluster against r²SCAN+rVV10": {"on_each_member's_sign": {"agree": 2, "disagree": 0}, "on_each_pair's_order": {"agree": 0, "disagree": 0, "too_close_to_tell": 1}, "mean_difference": 0.205, "mean_absolute_difference_as_percent_of_the_mean_size": 256.2, "mean_absolute_difference_in_changes_between_members_as_percent_of_their_mean_size": null}, "ωB97M-V on a cluster against r²SCAN+rVV10": {"on_each_member's_sign": {"agree": 2, "disagree": 0}, "on_each_pair's_order": {"agree": 1, "disagree": 0}, "mean_difference": 0.005, "mean_absolute_difference_as_percent_of_the_mean_size": 245.5, "mean_absolute_difference_in_changes_between_members_as_percent_of_their_mean_size": 245.5}}}, {"quantity": "the adsorption energy, in eV", "methods_and_checks": [{"for": ["Si", "Si₀.₂₅Ge₀.₇₅", "Si₀.₇₅Ge₀.₂₅"], "about": "Plane-wave PAW DFT on slabs in the DFT code, with no zero-point terms. A learned potential proposed the structures, r²SCAN+rVV10 converged them, and any other method is a single point on those. This sort of step missed our check against measurements. Against 3 measured activation energies of hydrides' and HCl's sticking on Si(001) and Ge(001), with zero-point terms added and the lowest of our mechanisms for each, r²SCAN+rVV10 was off by 0.33 eV on average (98% of their mean size), and too low in each. On the same structures the error was 0.26 eV (77%) in HSE06-D3(BJ), 0.21 eV (62%) in rev-vdW-DF2, 0.19 eV (57%) in RPBE. An apparent activation energy of sticking is only a rough measure of the saddle's energy from the gas. RPBE has no dispersion term, so can put a state that dispersion binds, as it does a large adsorbed molecule, far too high. The methods' agreement is therefore also counted without it. A value “on a cluster” is a hybrid's on the slab, corrected to the named method on a cluster that is cut from it, and so isn't independent of that hybrid's."}, {"for": ["Si₀.₅Ge₀.₅"], "about": "Plane-wave PAW DFT on slabs in the DFT code, with no zero-point terms. A learned potential proposed the structures, r²SCAN+rVV10 converged them, and any other method is a single point on those. This sort of step missed our check against measurements. Against 3 measured activation energies of hydrides' and HCl's sticking on Si(001) and Ge(001), with zero-point terms added and the lowest of our mechanisms for each, r²SCAN+rVV10 was off by 0.33 eV on average (98% of their mean size), and too low in each. On the same structures the error was 0.26 eV (77%) in HSE06-D3(BJ), 0.21 eV (62%) in rev-vdW-DF2, 0.19 eV (57%) in RPBE. An apparent activation energy of sticking is only a rough measure of the saddle's energy from the gas. RPBE has no dispersion term, so can put a state that dispersion binds, as it does a large adsorbed molecule, far too high. The methods' agreement is therefore also counted without it."}], "members": [{"member": "Si", "r²SCAN+rVV10": -0.46, "CCSD(T) on a cluster": -0.45, "HSE06-D3(BJ)": -0.64, "rev-vdW-DF2": -0.43, "RPBE": 0.14, "ωB97M-V on a cluster": -0.57}, {"member": "Si₀.₂₅Ge₀.₇₅", "r²SCAN+rVV10": -0.47, "HSE06-D3(BJ)": -0.68, "rev-vdW-DF2": -0.45, "RPBE": 0.29, "ωB97M-V on a cluster": -0.61}, {"member": "Si₀.₅Ge₀.₅", "note": "Its own record lists a doubt.", "r²SCAN+rVV10": -0.45, "HSE06-D3(BJ)": -0.64, "rev-vdW-DF2": -0.4, "RPBE": 0.16, "ωB97M-V": -0.57}, {"member": "Si₀.₇₅Ge₀.₂₅", "r²SCAN+rVV10": -0.45, "CCSD(T) on a cluster": -0.46, "HSE06-D3(BJ)": -0.64, "rev-vdW-DF2": -0.41, "RPBE": 0.16, "ωB97M-V": -0.58}], "agreement": {"margin": 0.03, "all methods but CCSD(T) on a cluster and RPBE and ωB97M-V on a cluster": {"on_each_member's_sign": {"agree": 4, "disagree": 0}, "on_each_pair's_order": {"agree": 0, "disagree": 0, "too_close_to_tell": 6}}, "all methods": {"on_each_member's_sign": {"agree": 0, "disagree": 4}, "on_each_pair's_order": {"agree": 0, "disagree": 3, "too_close_to_tell": 3}}, "HSE06-D3(BJ) against r²SCAN+rVV10": {"on_each_member's_sign": {"agree": 4, "disagree": 0}, "on_each_pair's_order": {"agree": 0, "disagree": 0, "too_close_to_tell": 6}, "mean_difference": -0.193, "mean_absolute_difference_as_percent_of_the_mean_size": 42.1, "mean_absolute_difference_in_changes_between_members_as_percent_of_their_mean_size": null}, "rev-vdW-DF2 against r²SCAN+rVV10": {"on_each_member's_sign": {"agree": 4, "disagree": 0}, "on_each_pair's_order": {"agree": 0, "disagree": 0, "too_close_to_tell": 6}, "mean_difference": 0.035, "mean_absolute_difference_as_percent_of_the_mean_size": 7.7, "mean_absolute_difference_in_changes_between_members_as_percent_of_their_mean_size": null}, "ωB97M-V against r²SCAN+rVV10": {"on_each_member's_sign": {"agree": 2, "disagree": 0}, "on_each_pair's_order": {"agree": 0, "disagree": 0, "too_close_to_tell": 1}, "mean_difference": -0.125, "mean_absolute_difference_as_percent_of_the_mean_size": 27.8, "mean_absolute_difference_in_changes_between_members_as_percent_of_their_mean_size": null}, "RPBE against r²SCAN+rVV10": {"on_each_member's_sign": {"agree": 0, "disagree": 4}, "on_each_pair's_order": {"agree": 0, "disagree": 0, "too_close_to_tell": 6}, "mean_difference": 0.645, "mean_absolute_difference_as_percent_of_the_mean_size": 141.0, "mean_absolute_difference_in_changes_between_members_as_percent_of_their_mean_size": null}, "CCSD(T) on a cluster against r²SCAN+rVV10": {"on_each_member's_sign": {"agree": 2, "disagree": 0}, "on_each_pair's_order": {"agree": 0, "disagree": 0, "too_close_to_tell": 1}, "mean_difference": 0.0, "mean_absolute_difference_as_percent_of_the_mean_size": 2.2, "mean_absolute_difference_in_changes_between_members_as_percent_of_their_mean_size": null}, "ωB97M-V on a cluster against r²SCAN+rVV10": {"on_each_member's_sign": {"agree": 2, "disagree": 0}, "on_each_pair's_order": {"agree": 0, "disagree": 0, "too_close_to_tell": 1}, "mean_difference": -0.125, "mean_absolute_difference_as_percent_of_the_mean_size": 26.9, "mean_absolute_difference_in_changes_between_members_as_percent_of_their_mean_size": null}}}, {"quantity": "the reaction energy, in eV", "methods_and_checks": [{"for": ["Si", "Si₀.₂₅Ge₀.₇₅", "Si₀.₇₅Ge₀.₂₅"], "about": "Plane-wave PAW DFT on slabs in the DFT code, with no zero-point terms. A learned potential proposed the structures, r²SCAN+rVV10 converged them, and any other method is a single point on those. This sort of step missed our check against measurements. Against 3 measured activation energies of hydrides' and HCl's sticking on Si(001) and Ge(001), with zero-point terms added and the lowest of our mechanisms for each, r²SCAN+rVV10 was off by 0.33 eV on average (98% of their mean size), and too low in each. On the same structures the error was 0.26 eV (77%) in HSE06-D3(BJ), 0.21 eV (62%) in rev-vdW-DF2, 0.19 eV (57%) in RPBE. An apparent activation energy of sticking is only a rough measure of the saddle's energy from the gas. RPBE has no dispersion term, so can put a state that dispersion binds, as it does a large adsorbed molecule, far too high. The methods' agreement is therefore also counted without it. A value “on a cluster” is a hybrid's on the slab, corrected to the named method on a cluster that is cut from it, and so isn't independent of that hybrid's."}, {"for": ["Si₀.₅Ge₀.₅"], "about": "Plane-wave PAW DFT on slabs in the DFT code, with no zero-point terms. A learned potential proposed the structures, r²SCAN+rVV10 converged them, and any other method is a single point on those. This sort of step missed our check against measurements. Against 3 measured activation energies of hydrides' and HCl's sticking on Si(001) and Ge(001), with zero-point terms added and the lowest of our mechanisms for each, r²SCAN+rVV10 was off by 0.33 eV on average (98% of their mean size), and too low in each. On the same structures the error was 0.26 eV (77%) in HSE06-D3(BJ), 0.21 eV (62%) in rev-vdW-DF2, 0.19 eV (57%) in RPBE. An apparent activation energy of sticking is only a rough measure of the saddle's energy from the gas. RPBE has no dispersion term, so can put a state that dispersion binds, as it does a large adsorbed molecule, far too high. The methods' agreement is therefore also counted without it."}], "members": [{"member": "Si", "r²SCAN+rVV10": -2.69, "CCSD(T) on a cluster": -2.76, "HSE06-D3(BJ)": -2.89, "rev-vdW-DF2": -2.51, "RPBE": -1.9, "ωB97M-V on a cluster": -2.79}, {"member": "Si₀.₂₅Ge₀.₇₅", "r²SCAN+rVV10": -2.63, "HSE06-D3(BJ)": -2.83, "rev-vdW-DF2": -2.35, "RPBE": -1.76, "ωB97M-V on a cluster": -2.74}, {"member": "Si₀.₅Ge₀.₅", "note": "Its own record lists a doubt.", "r²SCAN+rVV10": -2.64, "HSE06-D3(BJ)": -2.84, "rev-vdW-DF2": -2.4, "RPBE": -1.79, "ωB97M-V": -2.76}, {"member": "Si₀.₇₅Ge₀.₂₅", "r²SCAN+rVV10": -2.65, "CCSD(T) on a cluster": -2.75, "HSE06-D3(BJ)": -2.85, "rev-vdW-DF2": -2.45, "RPBE": -1.85, "ωB97M-V": -2.78}], "agreement": {"margin": 0.03, "all methods but CCSD(T) on a cluster and RPBE and ωB97M-V on a cluster": {"on_each_member's_sign": {"agree": 4, "disagree": 0}, "on_each_pair's_order": {"agree": 3, "disagree": 0, "too_close_to_tell": 3}}, "all methods": {"on_each_member's_sign": {"agree": 4, "disagree": 0}, "on_each_pair's_order": {"agree": 2, "disagree": 0, "too_close_to_tell": 4}}, "HSE06-D3(BJ) against r²SCAN+rVV10": {"on_each_member's_sign": {"agree": 4, "disagree": 0}, "on_each_pair's_order": {"agree": 3, "disagree": 0, "too_close_to_tell": 3}, "mean_difference": -0.2, "mean_absolute_difference_as_percent_of_the_mean_size": 7.5, "mean_absolute_difference_in_changes_between_members_as_percent_of_their_mean_size": 0.0}, "rev-vdW-DF2 against r²SCAN+rVV10": {"on_each_member's_sign": {"agree": 4, "disagree": 0}, "on_each_pair's_order": {"agree": 3, "disagree": 0, "too_close_to_tell": 3}, "mean_difference": 0.225, "mean_absolute_difference_as_percent_of_the_mean_size": 8.5, "mean_absolute_difference_in_changes_between_members_as_percent_of_their_mean_size": 178.9}, "ωB97M-V against r²SCAN+rVV10": {"on_each_member's_sign": {"agree": 2, "disagree": 0}, "on_each_pair's_order": {"agree": 0, "disagree": 0, "too_close_to_tell": 1}, "mean_difference": -0.125, "mean_absolute_difference_as_percent_of_the_mean_size": 4.7, "mean_absolute_difference_in_changes_between_members_as_percent_of_their_mean_size": null}, "RPBE against r²SCAN+rVV10": {"on_each_member's_sign": {"agree": 4, "disagree": 0}, "on_each_pair's_order": {"agree": 3, "disagree": 0, "too_close_to_tell": 3}, "mean_difference": 0.827, "mean_absolute_difference_as_percent_of_the_mean_size": 31.2, "mean_absolute_difference_in_changes_between_members_as_percent_of_their_mean_size": 152.6}, "CCSD(T) on a cluster against r²SCAN+rVV10": {"on_each_member's_sign": {"agree": 2, "disagree": 0}, "on_each_pair's_order": {"agree": 0, "disagree": 0, "too_close_to_tell": 1}, "mean_difference": -0.085, "mean_absolute_difference_as_percent_of_the_mean_size": 3.2, "mean_absolute_difference_in_changes_between_members_as_percent_of_their_mean_size": 75.0}, "ωB97M-V on a cluster against r²SCAN+rVV10": {"on_each_member's_sign": {"agree": 2, "disagree": 0}, "on_each_pair's_order": {"agree": 1, "disagree": 0}, "mean_difference": -0.105, "mean_absolute_difference_as_percent_of_the_mean_size": 3.9, "mean_absolute_difference_in_changes_between_members_as_percent_of_their_mean_size": 16.7}}}]}